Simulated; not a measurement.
{"formula": "BaEu", "space_group": "P4/nmm", "property": "orbital make-up of the electronic states", "method": {"name": "r²SCAN, with Löwdin's projections of the states", "program": "our DFT code", "known_error": "In our tests on 61 crystals, our DFT code and VASP agreed within 0.05 eV on a centre and 1 point on a share nine times in ten, but another choice of orbitals often changes a share by 10 to 60% of itself, and typically moves a centre by 0.1 eV, or by 0.3 for an early metal's d and 0.7 for a metal's p."}, "notes": ["Our DFT code projects the states on free atoms' orbitals, made orthogonal by Löwdin's method, and our own script averages over energy, so counts and shares are approximate.", "A shell's centre is the mean energy of the middle 80% of its filled states, over all its element's atoms, and its marks are the means around their 10% and 90% points. Its count includes its share of the bonds, so a formally empty shell has one too.", "Energies are from the Fermi level, and states are counted down to −12 eV, or −17 for Ba 5p and Eu 5d. A shell may have gaps between its marks, so its centre is a mean and needn't be a level. Weight in a distant band can pull a mark far out, and the centre too.", "Densities of states are of both spins, and are converged to about 5%, except beside narrow peaks and in dips. Those at the Fermi level are averaged over about 0.1 eV, so beside a steep edge they take in its tail.", "The rest of the states lies in shells that aren't named, such as most elements' outer s, or in no orbital, as between the atoms. Most metals' empty p shells aren't projected on, so their neighbours' counts and shares take in part of that weight.", "The empty d shell of Ba is projected on for the shares, and not for the counts.", "The d shells of Ba and Eu are wide enough to take in part of the neighbours' states, so their weight in the filled states and at the Fermi level can be too high.", "These states are calculated without spin–orbit coupling, which would split Ba 5p and Eu 4f.", "The remaining notes are on the crystal's structure and ground state.", "r²SCAN puts Eu's filled 4f levels too high, which narrows the gap of a compound of divalent Eu or closes it, and its volume can be 5% too small.", "r²SCAN can choose the wrong magnetic order in a metal."], "caution": "The crystal's structure or ground state is in some doubt; see the notes after the results.", "values": {"filled_shells": {"Ba 5p": {"electrons_per_atom": 6.0, "centre_eV": -14.8, "lower_mark_eV": -15.0, "upper_mark_eV": -14.6}, "Eu 5d": {"electrons_per_atom": 1.4, "centre_eV": -0.93, "lower_mark_eV": -2.0, "upper_mark_eV": -0.2}, "Eu 4f": {"electrons_per_atom": 6.9, "centre_eV": -0.58, "lower_mark_eV": -0.7, "upper_mark_eV": -0.5}}, "states_at_the_fermi_level_per_eV_per_atom": 0.83, "mean_states_per_eV_per_atom_in_ranges_from_the_fermi_level": {"−1.5 to 0 eV": 3.28, "−0.3 to 0 eV": 0.7, "0 to 0.3 eV": 1.19, "0 to 1.5 eV": 1.82}, "shares_at_the_fermi_level_percent": {"Ba 5d": 49, "Eu 5d": 33, "Eu 4f": 7, "the rest": 11}, "states_at_the_fermi_level_per_eV_per_atom_of_its_element": {"Ba 5d": 0.82, "Eu 5d": 0.54, "Eu 4f": 0.12}}, "structure": {"origin_choice": 2, "cell": {"a": 4.224, "c": 12.288}, "sites": [["Ba", "2c", 0.25, 0.25, 0.1479], ["Eu", "2c", 0.25, 0.25, 0.5929]], "relaxed_in": "r²SCAN", "starting_structure": "a calculated one from the Alexandria database"}, "ground_state": {"method": "r²SCAN", "program": "our DFT code", "energy_above_hull_meV_per_atom": 22, "magnetic_order": "antiferromagnetic"}, "notes_on_the_results": {"notes": ["Within 1.5 eV of the Fermi level the density of states, per eV and atom and averaged over about 0.1 eV, is highest (14.15) at −0.60 eV. It stays above half of that from −0.72 to −0.48 eV. Within 1.5 eV of the Fermi level it is lowest (0.59) at the lower end of that range.", "The remaining notes are on the crystal's structure and ground state.", "The crystal's relaxation moved far from the starting structure."]}, "run_times": {"this_property": ["Our DFT code, r²SCAN single point with density of states, 2 runs (8 atoms, 243 k-points, 768-point k-mesh for the density of states, spin-polarised): 26 to 54 s each on 16 vCPUs.", "Of these, the runs added for the analysis of the shells (methods run: r²SCAN) used 6.9 vCPU-minutes.", "Of these, the runs added for the analysis of the Fermi level (methods run: r²SCAN) used 14 vCPU-minutes.", "A calculation may also rest on runs that weren't added for it."]}}